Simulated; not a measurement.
{"formula": "Sr5CaSe6", "space_group": "C2/m", "property": "effective masses", "method": {"name": "r²SCAN+rVV10 without spin–orbit coupling or phonons, as the bare bands' conductivity masses, averaged over each edge's carriers at 300 K", "program": "The DFT code and BoltzTraP2 26.3.1", "known_error": "In our tests against HSE06 with spin–orbit coupling, r²SCAN's mean masses were 8% off for the electrons of 12 semiconductors and 13% off for the holes of nine, which were mostly too light."}, "notes": ["A carrier's mass is the harmonic mean over directions.", "The distance to the next band is the least at one k-point, among the states within 0.1 eV of the edge.", "Coordinates of k are in the reciprocal axes of the conventional cell.", "The remaining notes are on the crystal's structure and ground state.", "The gap in r²SCAN+rVV10 is typically 20 to 30% too narrow, by our tests."], "values": {"electron_mass_mₑ": 0.4, "electron_masses_by_direction_mₑ": {"at 2° from [101]": 0.39, "across that direction": 0.4}, "electron_density_of_states_mass_mₑ": 0.97, "effective_density_of_conduction_states_at_300_K_per_cm3": 2.4e+19, "conduction_bottom_at": "zone-boundary point k = (0, 1, 0)", "distance_to_the_next_conduction_band_eV": 0.58, "hole_mass_mₑ": 0.81, "hole_density_of_states_mass_mₑ": 1.6, "effective_density_of_valence_states_at_300_K_per_cm3": 5.2e+19, "valence_top_at": "Γ", "distance_to_the_next_valence_band_eV": 0.0}, "structure": {"cell": {"a": 7.581, "b": 13.13, "c": 7.579, "beta": 109.49}, "sites": [["Sr", "2a", 0, 0, 0], ["Sr", "4g", 0, 0.3324, 0], ["Sr", "4h", 0, 0.1665, 0.5], ["Ca", "2d", 0, 0.5, 0.5], ["Se", "4i", 0.256, 0, 0.7455], ["Se", "8j", 0.2449, 0.3369, 0.7457]], "relaxed_in": "r²SCAN+rVV10", "starting_structure": "a calculated one from the Alexandria database"}, "ground_state": {"method": "r²SCAN+rVV10", "program": "dft", "energy_above_hull_meV_per_atom": 8, "magnetic_order": "none"}, "notes_on_the_results": {"notes": ["Three bands meet at the valence top."]}, "run_times": {"this_property": ["r²SCAN+rVV10 single point with band energies, 6 runs (12 atoms, 3×3×3 k-mesh): from 12 s (bands at 105 k-points) to 25 s (bands at 320 k-points) on 16 vCPUs, summing to 1.8 min.", "BoltzTraP2, band interpolation and Boltzmann transport (12 atoms, 5 bands, 672 irreducible k-points): 30 s on 4 vCPUs (AMD EPYC).", "Together these used 31 vCPU-minutes."]}}